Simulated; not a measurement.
{"formula": "LaPdIn", "space_group": "Pnma", "property": "relaxed structure and formation energy", "method": {"name": "r²SCAN", "program": "dft", "known_error": "On alloys and other crystals with few anions or none in our tests, it missed measured formation enthalpies by 0.05 eV per atom and volumes by 1.5% on average. Its competing phases and elements may have used any of our builds. Put on one zero, their energies agreed within 0.13 meV per atom in nine of ten, but about one magnetic run in fifty ended in another state."}, "notes": ["A learned potential took the relaxation's first steps, and DFT finished it. No distortion of lower symmetry was looked for, except any that an order of spins or orbitals brings, so the crystal may be unstable against one.", "The hull is built from a list of measured and predicted phases of these elements, in the same method. Most of those were relaxed by a learned potential and then loosely by DFT, which in a few left the potential's cell as it was.", "In our tests the cohesive energies of 22 transition metals missed by 0.4 eV per atom on average, and a compound carries its elements' errors in proportion.", "The states at the Fermi level are averaged over about 0.1 eV.", "The formation energy is relative to double hcp La, fcc Pd (ferromagnetic in r²SCAN, unlike the real metal; the moments lower that metal by about 10 meV per Pd atom) and tetragonal In."], "caution": "Some of these results are doubtful; see the notes after them.", "values": {"formation_energy_eV_per_atom": -0.874, "energy_above_hull_meV_per_atom": 12, "cohesive_energy_eV_per_atom": 4.35, "band_gap_eV": 0.0, "states_at_fermi_level_per_eV_per_atom": 0.5, "unenhanced_sommerfeld_coefficient_mJ_per_K2_per_mol_of_atoms": 1.17, "density_g_per_cm3": 8.26, "volume_Å3_per_atom": 24.13, "magnetic_order": "none", "dimensions_of_bonding": 3, "is_polar": false, "nearest_neighbours_Å": {"Pd–In": 2.81, "La–Pd": 2.93}, "neighbours": {"La": "5 Pd (1 at 2.93, 2 at 3.24 and 2 at 3.30 Å), 6 In at 3.30 to 3.60 Å and 4 La (2 at 3.86 and 2 at 3.87 Å)", "Pd": "4 In (1 at 2.81, 1 at 2.84 and 2 at 2.88 Å) and 5 La (1 at 2.93, 2 at 3.24 and 2 at 3.30 Å)", "In": "4 Pd (1 at 2.81, 1 at 2.84 and 2 at 2.88 Å), 6 La at 3.30 to 3.60 Å and 2 In at 3.33 Å [distorted cuboctahedron]"}, "lowest_mixture_of_other_formulas": [{"formula": "La2Pd2In", "space_group": "P4/mbm", "share_of_atoms": 0.526, "formation_energy_eV_per_atom": -0.896, "structure_is_from": "the Materials Project"}, {"formula": "La2Pd3In4", "space_group": "Pnma", "share_of_atoms": 0.316, "formation_energy_eV_per_atom": -0.801, "structure_is_from": "OQMD"}, {"formula": "La3PdIn5", "space_group": "P-62m", "share_of_atoms": 0.158, "formation_energy_eV_per_atom": -0.748, "structure_is_by_analogy": true}], "energy_above_that_mixture_meV_per_atom": -32}, "structure": {"cell": {"a": 7.363, "b": 4.706, "c": 8.356}, "sites": [["La", "4c", 0.0451, 0.25, 0.1788], ["Pd", "4c", 0.2613, 0.25, 0.8839], ["In", "4c", 0.1421, 0.25, 0.5641]], "relaxed_in": "r²SCAN", "before_relaxation": {"source": "a calculated one from the Open Quantum Materials Database", "space_group": "Pnma", "cell": {"a": 7.333, "b": 4.699, "c": 8.451}, "sites": [["La", "4c", 0.0418, 0.25, 0.1811], ["Pd", "4c", 0.2586, 0.25, 0.8841], ["In", "4c", 0.1452, 0.25, 0.5638]]}}, "notes_on_the_results": {"notes": ["The crystal lies 12 meV per atom above another structure of this formula, one from OQMD in space group P-62m. That structure has a formation energy of −0.886 eV per atom and 24.2 Å³ per atom, and is listed with 9 atoms in its primitive cell. On its own mesh of k-points, that structure's gap is zero in r²SCAN.", "No lower state came from starting with parallel spins."]}, "run_times": {"relaxation_and_ground_state": ["The learned potential PET-MAD, first guess at the structure, which DFT may not use (12 atoms): 14 s on 4 vCPUs (AMD EPYC).", "r²SCAN single point, 4 runs (12 atoms): from 19 s (120 k-points, light settings) to 40 s (120 k-points, spin-polarised, light settings) on 4 vCPUs (Intel Xeon), summing to 2.1 min.", "r²SCAN single point (12 atoms, 320 k-points): 15 s on 16 vCPUs (Intel Xeon).", "r²SCAN relaxation (12 atoms, 144 k-points, 5 steps): 16 s on 16 vCPUs (Intel Xeon).", "r²SCAN single point with band energies (12 atoms, 168 k-points, bands at 160 k-points): 25 s on 16 vCPUs (Intel Xeon).", "Together these used 24 vCPU-minutes."]}}